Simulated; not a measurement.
{"formula": "VMo2B2", "space_group": "Cmmm", "property": "optical response and colour of a metal", "method": {"name": "r²SCAN", "program": "dft", "known_error": "In our tests on 21 metals, its reflectance near 633 nm missed the measured one by 4 percentage points in the median, but by 19 to 28 in copper, TiN and AuAl₂, and in an earlier test by 38 in VN."}, "notes": ["The spectrum is that of independent particles, without local fields or spin–orbit coupling. The free electrons' damping isn't calculated, but taken as 0.1 eV. The transitions between bands are smeared by 0.1 eV, and their lifetimes, which would smooth peaks and dips, are left out.", "A reflectance is a flat surface's at normal incidence, and the colour is that of its mirror reflection in daylight. They and ε are means over polarisations. The film is free-standing and has that mean ε, and the sunlight is AM1.5G. The sphere is far smaller than the wavelength, and a value for a range is a mean over photon energy.", "The lowest plasmon is taken as the first energy at which ε₁ rises through zero with an ε₂ under 2, or under 5 if that zero is sharp. The strongest peak of energy loss can lie far higher. Over 8 eV ε₁ often grazes zero, so the plasmon can be many eV wide, and another zero could have counted. Its energy hasn't been tested against measurement."], "caution": "The crystal's structure or ground state is in some doubt; see the notes after the results.", "structure": {"cell": {"a": 3.075, "b": 11.369, "c": 3.116}, "sites": [["V", "2a", 0, 0, 0], ["Mo", "4j", 0, 0.3616, 0.5], ["B", "4i", 0, 0.2056, 0]], "relaxed_in": "r²SCAN", "starting_structure": "a calculated one from the Alexandria database"}, "values": {"unscreened_plasma_energy_of_free_electrons_eV": 5.0, "least_unscreened_plasma_energy_over_polarisations_eV": 4.25, "polarisation_of_plasmon_and_onset": "along b", "lowest_plasmon_eV": 11.26, "interband_onset_eV": null, "reflectance_percent": {"450 nm": 50, "550 nm": 50, "633 nm": 55, "650 nm": 56}, "permittivity_at_633_nm": {"ε1": 0.32, "ε2": 23}, "interband_ε2": {"0.5 eV": 62, "0.75 eV": 46, "1 eV": 39, "1.25 eV": 37, "1.5 eV": 30, "2 eV": 21, "3 eV": 20, "5 eV": 15}, "colour_CIELAB": {"L*": 77, "a*": 3, "b*": 1, "C*": 3}, "sunlight_absorbed_by_an_opaque_piece_percent": 41, "daylight_through_a_10_nm_film_percent": 22, "width_of_hyperbolic_range_eV": 0.0, "absorption_of_a_small_sphere_in_water_um2_per_um3": {"400 to 700 nm": 11, "700 to 1350 nm": 4.4}, "mean_interband_ε2_from_800_to_2500_nm": 41}, "ground_state": {"method": "r²SCAN", "program": "dft", "energy_above_hull_meV_per_atom": 74, "magnetic_order": "none"}, "notes_on_the_results": {"notes": ["The free electrons' plasma energy is 5.00 eV (4.3 along a, 5.4 along b and 5.3 along c). The plasmon is given for light polarised along b, where the crystal conducts best. That polarisation's ε₁ first rises through zero at 1.66 eV, but with an ε₂ of 23 that is too damped to count as a plasmon. The lowest zero that is sharp, or has little loss, is the plasmon at 11.26 eV.", "Up to 8 eV, the mean ε₂ of the transitions between bands has a local peak of 23 at 4.2 eV. For light polarised along b, the ε₂ of the transitions between bands is already over 1 at 0.3 eV, the lowest energy that is looked at, so no onset is given. A clear window, in which it stays under 1 just above the plasmon, is looked for only where the plasmon lies under 5 eV.", "At 633 nm, by axis, ε is 0.66 + 26i along a, 2.4 + 21i along b and −2.1 + 20i along c. Depending on the polarisation, it reflects 57% along a, 53% along b and 56% along c, a contrast of 5 points by the unrounded values.", "The absorption of a small sphere of it in water has no strong, clear peak between 0.5 and 5 eV, but rises to 34 μm² per μm³ by 5 eV. The sphere's plasmon needs ε₁ near −3.5 and a small ε₂.", "From 1.44 eV to 2.05 eV, ε₁ is negative for one polarisation and positive for another, and that is the widest of several such stretches. But to count as hyperbolic it has to be larger in size than ε₂ in both, and no such range is 0.05 eV wide. Within that stretch it comes nearest at 1.95 eV, where ε is 0.72 + 26i along a, 2.4 + 21i along b and −2.3 + 21i along c.", "The remaining notes are on the crystal's structure and ground state.", "The crystal lies 74 meV per atom above another structure of this formula, one built by analogy with a form of Mo₂CrB₂, in space group P4/mbm."]}, "run_times": {"this_property": ["r²SCAN single point with independent-particle optics (5 atoms, 1,050 k-points, 525-point k-mesh for the optics, 59 bands, k·p interpolation between the k-points): 51 s on 4 vCPUs (Intel Xeon)."]}}